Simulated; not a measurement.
{"film": "amorphous Ga–Zn oxide (Ga:Zn = 1:2)", "defect": "an oxygen vacancy", "method": "Plane-wave PAW DFT in VASP 6.6.1, with the potentials In_d, Ga_d_GW, Zn, O and H, at 450 eV, in a periodic amorphous cell of about 72 metal atoms, made self-consistent at the one k-point (¼, ¼, ¼). Each run begins with a rough one in PBEsol, which in a charged cell gives a BRMIX warning, as it starts from neutral atoms. Every run is a single point at a structure that r²SCAN relaxed in our DFT code, in a cell that a learned potential had quenched. A defect's structure is a minimum from a search about one site. It needn't be the lowest there, nor its charge the stable one. The cell has one defect for about 100 O, and a uniform background cancels any charge. Its O are matched to the perfect film's by the least movement, which also names any vacant site, and a distance from the defect is from the nearest of that site and its H. r²SCAN and LAK are meta-GGAs, and HSE06 is a screened hybrid. A quadrupole coupling, as NMR sees it, is C_Q = eQV_zz/h, where V_zz is the largest principal value in size of the electric field gradient at the nucleus, with the atoms at rest and no spin. η is that tensor's asymmetry, from 0 to 1, and near 1 the sign of C_Q means little. Q is 2.85783 for ²H, −25.58 for ¹⁷O, 772 for ¹¹⁵In, 107 for ⁷¹Ga and 122 for ⁶⁷Zn, in mb (Pyykkö, Mol. Phys. 116, 1328, 2018), the last good to 8%. The cores are frozen, so their polarisation is left out. The atoms described are any H, any hydroxyl's O, the nearest metal to any H on metal and, where electrons are trapped, the nearby metal or pair of metals whose spheres gain most s electrons in r²SCAN. Beside an H, those must also match the metals that hold the electrons in our DFT code. If that leaves no O or no metal, the most changed one is added, which is that within 4 Å whose 1s level the defect moves most, up or down. In, Ga and Zn count as bonded to O within 2.65, 2.35 and 2.5 Å, and to H within 2.45, 2.2 and 2.25, and H to O within 1.3.", "film's_making": "The film is modelled by 7 cubic, periodic and stoichiometric cells of 156 atoms, with no surface and no hydrogen of their own. A learned potential cooled each from a melt, at 30 K/ps from 1,900 to 700 K, at no pressure. Most compositions were cooled more slowly, but those like this one then tend to crystallise. 1 more of this film's cells was dropped for beginning to crystallise. r²SCAN relaxed the cells to zero pressure, though a cube keeps a shear stress of about 1 GPa, and aged them: it put a vacancy (neutral, and +2) or a proton at each O, or a hydride beside each metal atom, relaxed, undid that and relaxed again, and kept any form that was over 0.04 eV lower with no O–O or metal–metal bond. A wider search can still find lower ones. A sputtered or ALD film isn't made so, and its structure may differ.", "known_errors": "Against PySCF's r²SCAN with all electrons in 11 small molecules, the gradients at In, Ga and Zn were on average 10 to 12% too small with the usual potentials, and 2 to 4% with semicore ones, which free the next s and p shells. With either they were about 4% too small at O, and 3% too large at H. In four cells of amorphous InGaZnO₄, semicore potentials raised In's by 10%, Ga's by 9% and Zn's by 4%. No value here is corrected for that. In five defects' cells with the usual potentials, a cutoff of 600 eV or four k-points moved an element's in r²SCAN by under 1% on average. No larger cell was tried, and no second code has repeated a film.", "lab_check": "Against seven measured couplings of Zn, Ga and O in crystalline oxides and hydroxides, r²SCAN's median miss was 20%, which misses our bar of 15%, LAK's 20% and HSE06's 18%. r²SCAN's were 20 to 26% too small at three Ga, 43% at the one Zn, and up to 17% too large at three O. With semicore potentials, which we tried afterwards, its median miss was 18%. We found none at In or H, or in a film.", "series": "Quadrupole couplings: oxygen vacancies in amorphous Ga–Zn oxide (Ga:Zn = 1:2)", "cell": {"name": "cell 2, site 108", "atoms_with_no_defect": "Ga24 Zn48 O84", "side_Å": 12.45, "film's_density_g/cm³": 5.14}, "charge": "+2", "metals_about_the_vacant_site_in_the_perfect_film": "Ga2Zn2", "atoms_within_4_Å_of_the_defect_or_described_below,_by_their_numbers_in_this_cell,_xyz_in_Å": "the vacant site: 0.00 0.00 0.00; Ga 17: 1.07 1.64 -0.61; O 135: -0.62 1.54 -1.57; O 118: 2.25 0.23 -0.31; Zn 33: -2.17 -1.06 0.11; O 97: -1.24 -1.46 1.89; Zn 52: 0.51 -2.46 -1.19; O 88: -2.78 0.96 0.32; Ga 22: 0.21 -0.37 2.93; O 132: -0.49 1.34 2.60; O 145: -1.43 -2.34 -1.38; O 131: 0.98 -2.86 0.62; O 112: 1.34 2.78 0.89; O 90: 1.86 -0.80 2.57; O 106: 1.50 -1.51 -2.54; Zn 34: -2.00 2.37 1.41; Zn 48: 3.22 0.08 1.40; Zn 68: -2.49 2.05 -1.45; Ga 6: 3.00 -0.64 -1.77; Ga 11: -0.56 -3.26 1.48; O 146: 1.74 2.31 -2.19; Ga 19: 0.18 2.26 -3.14; Ga 15: 0.89 2.61 2.77", "about_this_form": ["The film doesn't go back once this defect is undone, so its changes include a lasting rearrangement."], "nuclei": [{"nucleus": "¹⁷O of atom 97", "is": "the most changed O within 4 Å", "neighbours_(and_how_many_O_each_metal_has)": "Ga at 1.93 Å (4 O), Ga at 1.97 Å (4 O), Zn at 2.05 Å (4 O), Ga at 2.08 Å (4 O)", "from_the_defect_Å": 2.69, "in_the_perfect_film": "Ga at 1.84 Å (4 O), Ga at 1.89 Å (4 O), Ga at 1.90 Å (4 O)", "moved_from_there_Å": 0.21, "in_the_perfect_film_in_r²SCAN": {"C_Q_MHz": 4.72, "η": 0.32}, "C_Q_MHz": {"r²SCAN": -2.41, "LAK": -2.26, "HSE06": -2.53}, "η": {"r²SCAN": 0.64, "LAK": 0.71, "HSE06": 0.59}}, {"nucleus": "⁶⁷Zn of atom 33", "is": "the most changed metal within 4 Å", "neighbours": "O at 1.92, 2.05, 2.10 and 2.12 Å; nearest metal Ga at 2.76 Å", "from_the_defect_Å": 2.42, "in_the_perfect_film": "O at 1.98, 2.00, 2.01 and 2.01 Å; nearest metal Ga at 2.72 Å", "moved_from_there_Å": 1.41, "in_the_perfect_film_in_r²SCAN": {"C_Q_MHz": -15.3, "η": 0.41}, "C_Q_MHz": {"r²SCAN": 22.9, "LAK": 23.2, "HSE06": 23.2}, "η": {"r²SCAN": 0.63, "LAK": 0.62, "HSE06": 0.65}}], "other_atoms_within_4_Å": {"columns": "the atom (and its neighbours), its distance from the defect in Å, C_Q in MHz in the perfect film in r²SCAN, the same here in r²SCAN, LAK and HSE06, and η here in r²SCAN", "rows": ["Ga 17 (4 O) 2.05 -7.8 15.8 15.8 16.3 0.73", "O 135 (Ga2Zn, was GaZn2) 2.28 3.92 -5.10 -4.92 -5.20 0.95", "O 118 (Ga2Zn) 2.28 5.01 5.61 5.20 5.82 0.64", "Zn 52 (4 O) 2.78 24.8 30.0 30.6 30.4 0.41", "O 88 (GaZn3, was GaZn2) 2.95 4.58 -3.14 -2.91 -3.25 0.87", "Ga 22 (4 O) 2.96 -20.6 -31.8 32.1 -33.5 1.00", "O 132 (Ga2Zn2) 2.96 -2.60 -3.13 -2.97 -3.26 0.62", "O 145 (GaZn3, was GaZn2) 3.07 5.04 1.49 1.55 1.49 0.89", "O 131 (GaZn2, was GaZn3) 3.08 2.23 2.91 2.78 2.99 0.77", "O 112 (Ga2Zn2) 3.21 -3.34 -4.27 -4.13 -4.43 0.70", "O 90 (GaZn2) 3.27 4.95 5.28 4.88 5.44 0.76", "O 106 (GaZn3) 3.32 2.08 2.52 2.25 2.67 0.24", "Zn 34 (4 O) 3.41 26.7 24.6 25.1 25.1 0.73", "Zn 48 (4 O) 3.51 16.8 20.8 21.3 20.9 0.31", "Zn 68 (4 O) 3.54 -22.1 28.4 28.9 28.6 0.58", "Ga 6 (4 O) 3.54 19.3 17.9 17.9 18.8 0.72", "Ga 11 (4 O) 3.62 -10.9 22.2 22.5 23.5 0.19", "O 146 (Ga2Zn) 3.63 5.39 4.14 3.92 4.28 0.57", "Ga 19 (4 O) 3.87 7.6 -16.5 -16.4 -17.1 0.80", "Ga 15 (4 O) 3.91 21.8 23.7 23.8 24.5 0.49"]}, "run_times": ["r²SCAN ground state, with core levels and field gradients, in VASP, 2 runs (155 to 156 atoms): 365 to 499 s each on 16 vCPUs (Intel Xeon).", "LAK ground state, with core levels and field gradients, in VASP (155 atoms): 372 s on 16 vCPUs (Intel Xeon).", "HSE06 ground state, with core levels and field gradients, in VASP (155 atoms): 3,103 s on 16 vCPUs (AMD EPYC)."]}